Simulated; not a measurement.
{"formula": "Pd2HfGa", "space_group": "Fm-3m", "property": "relaxed structure and ground state", "method": {"name": "RPBE", "program": "dft", "in_general": "The crystal is relaxed with density functional theory in a plane-wave PAW code, using RPBE, a GGA functional, with spin. DFT starts from a learned potential's guess (PET-MAD or PET-OMat) where that lies near the starting structure, and from the starting structure too where the guess goes far. A few collinear magnetic orders are tried wherever a moment survives, and the relaxation keeps the starting symmetry unless such an order lowers it. All this is at 0 K, for perfectly ordered crystals, without zero-point energy, spin–orbit coupling, a Hubbard U or long-range dispersion forces."}, "structure": {"cell": {"a": 6.482}, "sites": [["Pd", "8c", 0.25, 0.25, 0.25], ["Hf", "4a", 0, 0, 0], ["Ga", "4b", 0.5, 0.5, 0.5]], "relaxed_in": "RPBE", "starting_structure": "a calculated one from the Alexandria database", "before_relaxation": {"space_group": "Fm-3m", "cell": {"a": 6.421}, "sites": [["Pd", "8c", 0.25, 0.25, 0.25], ["Hf", "4a", 0, 0, 0], ["Ga", "4b", 0.5, 0.5, 0.5]]}}, "values": {"volume_Å3_per_atom": 17.02, "density_g_per_cm3": 11.24, "formation_energy_eV_per_atom": -0.699, "band_gap_eV": 0.0, "magnetic_order": "none"}, "notes_on_the_results": {"notes": ["Relaxed Pd₂HfGa: space group Fm-3m, 4 atoms in the primitive cell, 17.02 Å³ per atom, 11.24 g/cm³", "Neighbours: Pd has 4 Hf at 2.81 Å, 4 Ga at 2.81 Å and 6 Pd at 3.24 Å. Hf has 8 Pd at 2.81 Å and 6 Ga at 3.24 Å. Ga has 8 Pd at 2.81 Å and 6 Hf at 3.24 Å.", "Formation energy: −0.699 eV per atom, from fcc Pd (space group Fm-3m, ferromagnetic in RPBE, unlike the real metal), hcp Hf (space group P6_3/mmc) and α-Ga (space group Cmce).", "Magnetism: no moments. No lower state came from starting with parallel or opposed spins.", "Band gap (RPBE): none, so it is a metal. The density of states at the Fermi level, averaged over about 0.1 eV, is 0.59 per eV per atom."]}, "run_times": {"this_calculation": ["The learned potential PET-MAD, first guess at the structure, which DFT may not use (4 atoms): 13 s on 4 vCPUs (Intel Xeon).", "RPBE single point, 7 runs: from 4 s (4 atoms, 8×8×8 k-mesh, spin-polarised, light settings) to 11 s (8 atoms, 256 k-points, spin-polarised, light settings) on 4 vCPUs (Intel Xeon), summing to 46 s.", "RPBE relaxation, 2 runs (4 atoms): 7 s (8×8×8 k-mesh, 5 steps) and 8 s (15×15×15 k-mesh, 2 steps) on 4 vCPUs (Intel Xeon).", "RPBE single point with band energies (4 atoms, 9×9×9 k-mesh, bands at 108 k-points): 6 s on 4 vCPUs (Intel Xeon).", "Together these used 5.3 vCPU-minutes."]}}